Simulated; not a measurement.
{"fragment": "Mo(CH3C(CH2)(CH3)N)((CH3)3CN)", "formula": "MoC8H17N2", "face": "tetragonal MoSi₂(110)", "about": "Part of a network of reactions for the thermal atomic layer deposition of MoSi2 on itself. The slab was cut from the crystal at rev-vdW-DF2's lattice (a = 3.215, c = 7.867 Å), and is 6.8 Å thick, with its lowest 50% of atoms held and Mo and Si outermost. In rev-vdW-DF2 its surface energy is 8% above that of the lowest face that was tried, (112), at chemical potentials midway between those of the film's equilibria with its two neighbouring solids. In rev-vdW-DF2's tests of this slab with Cl, CO and an adatom, a finer k-mesh than the energies' moved an energy of adsorption by up to 0.005 eV (0.2%), a wider cell (where the site was the same) by 0.007 eV (0.3%), and more held layers by 0.04 eV (2.1%), where the percentages are of those energies' mean size. The film is taken to be this form of the crystal, though it may grow in another, or be amorphous.", "method": "Plane-wave PAW DFT. rev-vdW-DF2 made the structures and vibrations, from starts that learned potentials proposed, and r²SCAN+rVV10, optB88-vdW and RPBE are single points on those structures. optB88-vdW is close kin to rev-vdW-DF2, so their agreement shows little, and RPBE has no dispersion, so it binds large fragments too weakly. A star marks what is adsorbed. Each fragment is alone in its cell on a clean face, where a film that grows is crowded and rough. Energies are electronic, with no zero-point energy unless they say so. The slab is Mo36Si72, with its lowest 54 atoms held, in a cell of 1.61 nm² by 25 Å, with a dipole correction. Its k-mesh is 2×2 shifted for structures and 3×3 shifted for energies, which are extrapolated from a Gaussian smearing of 0.2 eV. Each energy had a search for lower electronic states. rev-vdW-DF2's also tested for a magnet, and the other methods have spin only where it found one. Free molecules and solids were relaxed in rev-vdW-DF2 too, in cells and meshes of their own, and each method has one cutoff for them and the slab. Atoms count as bonded within 1.22 times the sum of their covalent radii plus 0.1 Å, and hollows of different stacking aren't told apart. Wavenumbers are with the slab held still, so by the reduced mass the stretch of a bond to one of its atoms is too low, by up to about half where that atom is much the lighter.", "search": "The learned potential PET-MAD relaxed 112 starts, which were made by docking it at random sites. It then tried 96 changes to the lowest. Another learned potential relaxed 144 more starts. DFT relaxed 4 of the proposed structures.", "known_errors": ["Against 9 binding energies of H, O and small molecules on Ru, Rh and Ir, derived from measurements, the mean absolute error was 0.33 eV (29% of the mean size) in rev-vdW-DF2, 0.49 (43%) in r²SCAN+rVV10, 0.33 (29%) in optB88-vdW and 0.29 (25%) in RPBE. In rev-vdW-DF2, all of them were too strong. RPBE's error is mostly that of NH₃ and two alkanes, which it binds too weakly or not at all. In rev-vdW-DF2, 7 differences between them of over 0.2 eV (0.61 on average) were 25% off, and 100% had the right sign. So rev-vdW-DF2 missed our pass mark (0.2 eV and 25%, with differences under 50% off and 85% right in sign). Trends between faces are barely tested. No measured case had a halogen, a precursor or a large ligand, or was on Mo or a compound.", "In all 26 whole reactions that were checked against tabulated enthalpies (of metal halides, carbonyls and RuO₄), all four methods put the way from the gaseous precursor to the film too far uphill, by a mean 1.6 to 1.9 eV a molecule (47% to 57% of the mean size). Their spread doesn't show this error, and how it's shared among the steps is unknown.", "A random 75 early fragments were searched again, about three times as hard and from another seed. In rev-vdW-DF2 that found a state over 0.1 eV lower (3% of a mean formation energy) in 6 of them, by at most 0.8 eV. The larger ones among them had had about 50 to 65 starts on PET-MAD, where later ones have 112."], "first_starts_that_became_something_else_on_PET-MAD": {"Mo(cyclo[C(CH3)2CH2N])((CH3)3CN)*": 10}, "formation_energy_eV": {"reaction": "Mo(solid) + 8 CH4(g) + 2 NH3(g) → Mo(CH3C(CH2)(CH3)N)((CH3)3CN)* + 10.5 H2(g)", "rev-vdW-DF2": 4.58, "r²SCAN+rVV10": 5.47, "optB88-vdW": 4.26, "RPBE": 7.95, "range": "3.69 eV, 66% of their mean size (1.21 eV without RPBE)", "signs": "agree"}, "in_rev-vdW-DF2": {"bonded": "Mo to 2 Mo and 2 Si; C to 1 Si; N to 1 Mo (×2)", "bonds_to_the_slab_Å": {"Mo1–Si(s)": [2.37, 2.37], "Mo1–Mo(s)": [2.8, 2.91], "C2–Si(s)": [1.95], "N14–Mo(s)": [2.01], "N28–Mo(s)": [2.01]}, "own_bonds_Å": {"C2–C5": 1.56, "C5–C6": 1.54, "C5–C10": 1.54, "Mo1–N14": 2.0, "C5–N14": 1.48, "C15–C19": 1.53, "C19–C20": 1.54, "C19–C24": 1.53, "Mo1–N28": 1.97, "C19–N28": 1.46}, "bader_charge_e": -1.42, "bader_charges_e": {"Mo1": 0.76, "C2": -0.6, "C5": 0.35, "C6": 0.02, "C10": 0.02, "N14": -1.12, "C15": 0.02, "C19": 0.37, "C20": -0.03, "C24": 0.02, "N28": -1.14}, "work_function_eV": {"clean": 4.45, "with_it": 3.78}, "d_band_centre_of_the_bonded_atoms_when_clean_eV": -0.11, "largest_move_of_a_slab_atom_Å": 0.62, "poses_and_their_eV_above_it_on_the_structures_mesh": [["Mo to 2 Mo and 2 Si; C to 1 Si; N to 1 Mo (×2)", 0.0], ["Mo to 2 Mo and 2 Si; C to 1 Si; N to 1 Mo (×2)", 0.06], ["Mo to 2 Mo and 2 Si; C to 1 Mo and 1 Si; H to 1 Mo; N to 1 Mo and 1 Si; N to 1 Mo", 0.19]], "structure_Å": "Mo1 0.00 0.00 1.82; C2 -1.02 4.30 2.55; H3 -0.05 4.74 2.82; H4 -1.79 4.92 3.04; C5 -1.10 2.83 3.07; C6 -2.53 2.53 3.55; H7 -3.26 2.69 2.74; H8 -2.61 1.48 3.87; H9 -2.80 3.18 4.39; C10 -0.12 2.66 4.25; H11 0.91 2.77 3.90; H12 -0.24 1.67 4.71; H13 -0.31 3.42 5.02; N14 -0.77 1.84 2.03; C15 2.74 -2.41 3.57; H16 3.30 -1.49 3.31; H17 2.99 -2.69 4.61; H18 3.08 -3.21 2.90; C19 1.23 -2.19 3.42; C20 0.76 -1.06 4.35; H21 -0.33 -0.89 4.22; H22 0.91 -1.29 5.41; H23 1.32 -0.13 4.14; C24 0.47 -3.48 3.72; H25 -0.62 -3.34 3.59; H26 0.66 -3.81 4.75; H27 0.79 -4.28 3.03; N28 0.91 -1.73 2.06; Si(s) -1.27 -0.83 0.00; Si(s) 1.31 0.70 -0.03; Mo(s) 1.11 -2.07 0.10; Mo(s) -1.07 1.88 0.04; Si(s) -1.13 4.46 0.61"}, "run_times": ["a search for a fragment's poses with the learned potential PET-MAD (136 atoms): 1,001 s on 16 vCPUs (AMD EPYC).", "relaxations with a learned potential, and not DFT (136 atoms): 28 s on one shared H100.", "rev-vdW-DF2 relaxation of a slab, 5 runs (108 to 136 atoms): 53 to 485 s each on 16 vCPUs (AMD EPYC, Intel Xeon).", "rev-vdW-DF2 single point on a slab, with a search for lower electronic states, 3 runs (108 to 136 atoms): 39 to 1,085 s each on 16 vCPUs (AMD EPYC, Intel Xeon).", "r²SCAN+rVV10 single point on a slab, with a search for lower electronic states, 2 runs (108 to 136 atoms): 492 to 594 s each on 16 vCPUs (Intel Xeon).", "optB88-vdW single point on a slab, with a search for lower electronic states, 2 runs (108 to 136 atoms): 76 to 129 s each on 16 vCPUs (AMD EPYC, Intel Xeon).", "RPBE single point on a slab, with a search for lower electronic states, 2 runs (108 to 136 atoms): 56 to 95 s each on 16 vCPUs (AMD EPYC, Intel Xeon).", "rev-vdW-DF2 force constants of an adsorbate by finite differences in the DFT code, 5 runs (136 atoms): 561 to 2,374 s each on 16 vCPUs (AMD EPYC, Intel Xeon)."]}